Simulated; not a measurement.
{"material": "Hf0.5Zr0.5O2 with Sc on 12.5% of the cation sites and W on 6.25% of the cation sites, stress-free", "wanted": "its permittivity, stiffness and piezoelectric constants", "series": ["Hf0.5Zr0.5O2 with 4 X on cation sites and 2 W on cation sites, in a cell of 32 formula units, stress-free: the element X changes", "Hf0.5Zr0.5O2 with 2n Sc on cation sites and n W on cation sites, in a cell of 32 formula units, stress-free: the number n changes", "Fluorite oxides with 4 Sc on cation sites and 2 W on cation sites, in a cell of 32 formula units, stress-free: the host changes"], "method": "Plane-wave PAW DFT in our DFT code, at 0 K, in a neutral periodic cell of 32 formula units, Hf13Zr13Sc4W2O64, with a smooth cutoff centred at 570 eV (510 in HSE06). Structures were searched with the learned potential PET-MAD, and relaxed on the forces of r²SCAN+rVV10. The cations are in one fixed quasi-random arrangement. The search for the tetragonal phase leans against forms in which Hf and Zr lose their eighth bond, so such a form can lie lower. The cell's edges are relaxed and its angles held, but for the monoclinic one. Values in r²SCAN, PBEsol, LDA and HSE06 are each relaxed again in that functional, on its own lattice. Gaps are between the last filled and the first empty level on four k-points that include Γ, after a search for lower electronic states. Optical permittivities and Born charges are by perturbation theory, on k-points that our DFT code refines. The ions' harmonic response, the stiffness and the Berry phases are by finite differences on the k-point (¼, ¼, ¼), and in HSE06 on those four points.", "definitions": "Permittivities are relative and at fixed strain, stiffnesses are at fixed field, and piezoelectric constants are the proper ones. All are those of one domain, with no part from moving walls, hopping defects or a change of phase. Axes 1, 2 and 3 are x, y and z, which lie along or near each cell's a, b and c. In the polar phase a is the long axis, and c points along the polarisation as counted from the fluorite structure. The tetragonal phase has a cell like the fluorite's, and its fourfold axis is that of its largest shift, which is usually a. d33f is along c, with the plane across it clamped. A mean is a third of the trace. The effective polar frequency is that at which one vibration with all the Born charges' strength would give the ions' part of the permittivity. The shifts are means along axis 3, for a field or a strain along it, and linearity is tested only there. Coordinations are Hoppe's effective ones.", "known_errors": ["Mean errors of r²SCAN+rVV10 against measurements at room temperature, with marks that were set beforehand: monoclinic and polar fluorites' static permittivity, 17% on 4 values (mark 25%); bulk yttria-stabilised zirconia's static permittivity, 21% on 4 values (mark 20%) and 44% on 1 change with doping, which misses; doped tetragonal and cubic films' static permittivity, 41% on 6 values (mark 25%), which misses; yttria-stabilised zirconia's optical permittivity, 9% on 1 value (mark 10%).", "For HfO2 and its alloys alone, the sizes were off by these amounts: static permittivity −31 to +145% (8 values).", "For ZrO2 and its alloys alone, the sizes were off by these amounts: static permittivity −11 to +27% (6 values); optical permittivity +9% (1 value).", "Laboratories differ by up to about half on these permittivities. Stiffnesses, piezoelectric constants, strained films and uncompensated vacancies weren't checked against measurements.", "Against denser k-meshes, in one or two doped cells, the semilocal permittivities, stiffnesses and e33 moved by 0.2% at most, and the shears' e by under 2%, but the one k-point splits tetragonal HfO2's two equal principal values by up to 6%.", "In 16 polar cells VASP, along our DFT code's patterns of shifts, differed on average by 2.9% in the ions' part of ε33, 3.7% in e33 and 0.6% in C33.", "In 3 doped hafnias, the standard deviation between two or three quasi-random arrangements was 0 to 2% in the monoclinic phase's mean static permittivity, 1 to 5% in the polar one's, 18 to 39% in the tetragonal one's and 7 to 43% in e33.", "In 5 doped zirconias, the standard deviation between two or three quasi-random arrangements was 0 to 1% in the monoclinic phase's mean static permittivity, 1 to 10% in the polar one's, 2 to 7% in the tetragonal one's and 3 to 32% in e33."], "doubts": ["Some of these results are doubtful; see the notes after them."], "phases": {"polar orthorhombic (Pca2₁)": {"mean_static_permittivity": {"r²SCAN+rVV10": 24.2, "r²SCAN": 25.1, "PBEsol": 25.6, "LDA": 24.0, "HSE06": 24.4}, "static_permittivity_11_22_33": {"r²SCAN+rVV10": [20.4, 26.3, 25.7], "r²SCAN": [20.8, 27.7, 26.9], "PBEsol": [21.8, 28.3, 26.8], "LDA": [20.8, 26.5, 24.8], "HSE06": [20.0, 26.9, 26.2]}, "mean_optical_permittivity": {"r²SCAN+rVV10": 5.0, "r²SCAN": 4.96, "PBEsol": 5.46, "LDA": 5.49, "HSE06": 4.6}, "e33_C_per_m2": {"r²SCAN+rVV10": -1.74, "r²SCAN": -1.71, "PBEsol": -1.65, "LDA": -1.77, "HSE06": -1.71}, "e31_C_per_m2": {"r²SCAN+rVV10": -2.28, "r²SCAN": -2.7, "PBEsol": -2.2, "LDA": -1.74, "HSE06": -2.84}, "e32_C_per_m2": {"r²SCAN+rVV10": -1.86, "r²SCAN": -1.91, "PBEsol": -1.8, "LDA": -1.7, "HSE06": -1.86}, "e15_C_per_m2": {"r²SCAN+rVV10": -0.4, "r²SCAN": -0.49, "PBEsol": -0.4, "LDA": -0.29, "HSE06": -0.54}, "e24_C_per_m2": {"r²SCAN+rVV10": 0.61, "r²SCAN": 0.55, "PBEsol": 0.65, "LDA": 0.71, "HSE06": 0.42}, "d33_pm_per_V": {"r²SCAN+rVV10": -2.6, "r²SCAN": -2.3, "PBEsol": -2.5, "LDA": -3.1, "HSE06": -2.4}, "d31_pm_per_V": {"r²SCAN+rVV10": -5.2, "r²SCAN": -7.7, "PBEsol": -5.2, "LDA": -2.8, "HSE06": -8.8}, "d32_pm_per_V": {"r²SCAN+rVV10": -2.5, "r²SCAN": -2.2, "PBEsol": -2.5, "LDA": -2.4, "HSE06": -1.9}, "d15_pm_per_V": {"r²SCAN+rVV10": -4.9, "r²SCAN": -6.9, "PBEsol": -5.2, "LDA": -3.3, "HSE06": -8.1}, "d24_pm_per_V": {"r²SCAN+rVV10": 7.0, "r²SCAN": 6.5, "PBEsol": 8.1, "LDA": 8.2, "HSE06": 4.8}, "d33f_pm_per_V": {"r²SCAN+rVV10": -4.71, "r²SCAN": -4.64, "PBEsol": -4.63, "LDA": -4.77, "HSE06": -4.57}, "C11_C22_C33_GPa": {"r²SCAN+rVV10": [335, 374, 372], "r²SCAN": [299, 369, 371], "PBEsol": [324, 359, 359], "LDA": [373, 382, 373], "HSE06": [285, 375, 378]}, "C23_C13_C12_GPa": {"r²SCAN+rVV10": [119, 92, 123], "r²SCAN": [116, 78, 108], "PBEsol": [117, 94, 122], "LDA": [127, 114, 147], "HSE06": [116, 70, 103]}, "C44_C55_C66_GPa": {"r²SCAN+rVV10": [87, 82, 120], "r²SCAN": [85, 72, 112], "PBEsol": [81, 76, 113], "LDA": [87, 88, 126], "HSE06": [86, 68, 110]}, "Hill_bulk_and_shear_moduli_GPa": {"r²SCAN+rVV10": [194, 106], "r²SCAN": [181, 100], "PBEsol": [189, 99], "LDA": [211, 108], "HSE06": [177, 100]}, "gap_eV": {"r²SCAN+rVV10": 2.72, "r²SCAN": 2.76, "PBEsol": 2.36, "LDA": 2.31, "HSE06": 3.93}, "lattice_constants_A": {"r²SCAN+rVV10": [5.247, 5.021, 5.052], "r²SCAN": [5.268, 5.034, 5.068], "PBEsol": [5.239, 5.017, 5.045], "LDA": [5.188, 4.977, 5.001], "HSE06": [5.263, 5.029, 5.062]}, "what_explains_them_in_r²SCAN+rVV10": {"volume_per_cation_site_A3": 33.28, "density_g_per_cm3": 7.918, "by_element": {"Sc": {"coordination": 6.5, "bond_A": 2.152, "bader_charge_e": 2.14, "mean_born_charge_e": 4.07, "shift_against_O_pm_per_MV_per_cm": 0.94, "shift_against_O_pm_per_percent_of_strain": -1.39}, "Hf": {"coordination": 6.7, "bond_A": 2.127, "bader_charge_e": 2.73, "mean_born_charge_e": 5.28, "shift_against_O_pm_per_MV_per_cm": 0.81, "shift_against_O_pm_per_percent_of_strain": -1.12}, "Zr": {"coordination": 6.6, "bond_A": 2.137, "bader_charge_e": 2.68, "mean_born_charge_e": 5.34, "shift_against_O_pm_per_MV_per_cm": 0.85, "shift_against_O_pm_per_percent_of_strain": -1.16}, "W": {"coordination": 5.8, "bond_A": 1.941, "bader_charge_e": 3.13, "mean_born_charge_e": 6.66, "shift_against_O_pm_per_MV_per_cm": 0.75, "shift_against_O_pm_per_percent_of_strain": -1.37}, "O": {"coordination": 3.3, "bond_A": 2.113, "bader_charge_e": -1.33, "mean_born_charge_e": -2.62}}, "largest_shear_stress_that_the_held_shape_leaves_GPa": 0.3, "anions'_mean_polar_shift_A": 0.272, "effective_polar_frequency_per_cm": 304, "ions'_part_of_the_permittivity_33": {"linear": 20.8, "between fields of ±1 MV/cm": 20.8}, "with_the_ions_clamped": {"e33_C_per_m2": 0.63, "C33_GPa": 441}, "ions'_part_of_e33_C_per_m2": {"linear": -2.37, "between strains of ±0.5%": -2.37}}}, "tetragonal (P4₂/nmc)": {"mean_static_permittivity": {"r²SCAN+rVV10": 46.4, "PBEsol": 43.9, "LDA": 39.5}, "static_permittivity's_principal_values": {"r²SCAN+rVV10": [19.7, 46.4, 73.1], "PBEsol": [21.3, 46.3, 64.2], "LDA": [24.0, 43.1, 51.4]}, "mean_optical_permittivity": {"r²SCAN+rVV10": 4.93, "PBEsol": 5.37, "LDA": 5.47}, "Hill_bulk_and_shear_moduli_GPa": {"r²SCAN+rVV10": [155, 58]}, "gap_eV": {"r²SCAN+rVV10": 3.51, "PBEsol": 3.16, "LDA": 2.99}, "lattice_constants_A": {"r²SCAN+rVV10": [5.233, 5.073, 5.054], "PBEsol": [5.223, 5.068, 5.051], "LDA": [5.108, 5.03, 5.01]}, "share_of_Hf_and_Zr_with_eight_bonds_of_those_that_vacancies_allow": {"r²SCAN+rVV10": 0.65, "PBEsol": 0.58, "LDA": 0.58}, "no_value": {"r²SCAN": "It relaxed to a structure nearer to the polar phase. It ended 0.15 Å rms from the pure polar phase, with 0 atoms over 0.7 Å from its sites, and 18% of the way to the Pbcn phase.", "HSE06": "It relaxed to a structure nearer to the polar phase. It ended 0.17 Å rms from the pure polar phase, with 0 atoms over 0.7 Å from its sites, and 22% of the way to the Pbcn phase."}, "what_explains_them_in_r²SCAN+rVV10": {"volume_per_cation_site_A3": 33.54, "density_g_per_cm3": 7.855, "by_element": {"Sc": {"coordination": 6.0, "bond_A": 2.137, "bader_charge_e": 2.13, "mean_born_charge_e": 4.0, "shift_against_O_pm_per_MV_per_cm": 1.67}, "Hf": {"coordination": 6.3, "bond_A": 2.118, "bader_charge_e": 2.73, "mean_born_charge_e": 5.31, "shift_against_O_pm_per_MV_per_cm": 1.78}, "Zr": {"coordination": 6.6, "bond_A": 2.148, "bader_charge_e": 2.7, "mean_born_charge_e": 5.39, "shift_against_O_pm_per_MV_per_cm": 2.0}, "W": {"coordination": 5.2, "bond_A": 1.88, "bader_charge_e": 3.14, "mean_born_charge_e": 6.73, "shift_against_O_pm_per_MV_per_cm": 0.85}, "O": {"coordination": 3.1, "bond_A": 2.102, "bader_charge_e": -1.33, "mean_born_charge_e": -2.63}}, "largest_shear_stress_that_the_held_shape_leaves_GPa": 0.5, "anions'_mean_tetragonal_shift_along_a_b_c_A": [0.31, 0.05, 0.02], "effective_polar_frequency_per_cm": 206, "ions'_part_of_the_permittivity_33": {"linear": 43.5, "between fields of ±1 MV/cm": 43.8}}}, "monoclinic (P2₁/c)": {"mean_static_permittivity": {"r²SCAN+rVV10": 19.5, "r²SCAN": 19.9, "PBEsol": 20.5, "LDA": 19.4, "HSE06": 19.2}, "static_permittivity's_principal_values": {"r²SCAN+rVV10": [15.7, 20.4, 22.4], "r²SCAN": [16.1, 20.7, 22.9], "PBEsol": [16.6, 21.3, 23.6], "LDA": [15.7, 20.2, 22.3], "HSE06": [15.7, 19.8, 22.1]}, "mean_optical_permittivity": {"r²SCAN+rVV10": 4.87, "r²SCAN": 4.82, "PBEsol": 5.29, "LDA": 5.32, "HSE06": 4.47}, "Hill_bulk_and_shear_moduli_GPa": {"r²SCAN+rVV10": [170, 95]}, "gap_eV": {"r²SCAN+rVV10": 2.78, "r²SCAN": 2.74, "PBEsol": 2.38, "LDA": 2.39, "HSE06": 3.87}, "lattice_constants_A": {"r²SCAN+rVV10": [5.248, 5.089, 5.189], "r²SCAN": [5.291, 5.114, 5.184], "PBEsol": [5.259, 5.093, 5.175], "LDA": [5.199, 5.046, 5.142], "HSE06": [5.297, 5.12, 5.164]}, "what_explains_them_in_r²SCAN+rVV10": {"angles_deg": [90.0, 90.0, 99.1], "volume_per_cation_site_A3": 34.21, "density_g_per_cm3": 7.703, "by_element": {"Sc": {"coordination": 6.6, "bond_A": 2.148, "bader_charge_e": 2.13, "mean_born_charge_e": 4.0, "shift_against_O_pm_per_MV_per_cm": 0.6}, "Hf": {"coordination": 6.7, "bond_A": 2.124, "bader_charge_e": 2.72, "mean_born_charge_e": 5.25, "shift_against_O_pm_per_MV_per_cm": 0.55}, "Zr": {"coordination": 6.6, "bond_A": 2.134, "bader_charge_e": 2.68, "mean_born_charge_e": 5.27, "shift_against_O_pm_per_MV_per_cm": 0.53}, "W": {"coordination": 6.2, "bond_A": 1.966, "bader_charge_e": 3.13, "mean_born_charge_e": 6.69, "shift_against_O_pm_per_MV_per_cm": 0.53}, "O": {"coordination": 3.3, "bond_A": 2.117, "bader_charge_e": -1.33, "mean_born_charge_e": -2.59}}, "largest_shear_stress_that_the_held_shape_leaves_GPa": 0.5, "effective_polar_frequency_per_cm": 344, "ions'_part_of_the_permittivity_33": {"linear": 15.4, "between fields of ±1 MV/cm": 15.4}}}}, "changes": {"from": "Hf0.5Zr0.5O2, stress-free", "the polar phase's mean static permittivity": {"r²SCAN+rVV10": 1.3, "r²SCAN": 1.5, "PBEsol": 1.4, "LDA": 1.3, "HSE06": 1.7, "methods_agree_on_the_sign": "yes"}, "the polar phase's e33, in C/m²": {"r²SCAN+rVV10": -0.22, "r²SCAN": -0.34, "PBEsol": -0.21, "LDA": -0.16, "HSE06": -0.36, "methods_agree_on_the_sign": "yes"}, "the polar phase's d33 with its plane clamped, in pm/V": {"r²SCAN+rVV10": -0.83, "r²SCAN": -1.16, "PBEsol": -0.81, "LDA": -0.61, "HSE06": -1.25, "methods_agree_on_the_sign": "yes"}, "the tetragonal phase's mean static permittivity": {"r²SCAN+rVV10": -13.8, "PBEsol": -19.5, "LDA": -6.7, "methods_agree_on_the_sign": "yes"}, "the monoclinic phase's mean static permittivity": {"r²SCAN+rVV10": 1.0, "r²SCAN": 1.1, "PBEsol": 1.1, "LDA": 0.9, "HSE06": 1.1, "methods_agree_on_the_sign": "yes"}}, "r²SCAN+rVV10_structure_of_the_polar_phase": {"cell_A": [[10.495, 0.0, 0.0], [0.0, 10.043, 0.0], [0.0, 0.0, 10.104]], "fractional_positions": {"Sc": "0.9851 0.9922 0.0015; 0.4771 0.4911 0.4939; 0.5151 0.2615 0.2538; 0.2639 0.4903 0.7413", "Hf": "0.9861 0.9900 0.4999; 0.0141 0.7604 0.2495; 0.9864 0.4884 0.4995; 0.0192 0.2569 0.7479; 0.7364 0.7594 0.5006; 0.7330 0.2600 0.4981; 0.5148 0.7580 0.2489; 0.4832 0.4878 0.0092; 0.5131 0.2635 0.7537; 0.2652 0.9898 0.2493; 0.2317 0.7583 0.9985; 0.2317 0.7518 0.4949; 0.2339 0.2618 0.9999", "Zr": "0.0201 0.7585 0.7513; 0.9860 0.4901 0.0020; 0.0181 0.2537 0.2475; 0.7720 0.9957 0.7499; 0.7658 0.9926 0.2511; 0.7387 0.7578 0.0065; 0.7624 0.4887 0.2553; 0.7305 0.2538 0.0066; 0.4812 0.9941 0.0003; 0.4871 0.0014 0.4924; 0.2632 0.9937 0.7520; 0.2674 0.4894 0.2515; 0.2386 0.2599 0.5014", "W": "0.7666 0.4886 0.7520; 0.5122 0.7610 0.7398", "O": "0.8628 0.8517 0.8726; 0.8861 0.8546 0.6234; 0.8661 0.8545 0.3772; 0.8804 0.8512 0.1271; 0.9266 0.5804 0.8084; 0.8083 0.5843 0.5819; 0.9300 0.5916 0.3254; 0.8161 0.5884 0.0695; 0.8524 0.3629 0.8682; 0.8832 0.3596 0.6295; 0.8682 0.3533 0.3773; 0.8829 0.3549 0.1233; 0.9328 0.0944 0.8206; 0.8179 0.0903 0.5705; 0.9347 0.0878 0.3231; 0.8177 0.0912 0.0751; 0.6044 0.8687 0.8656; 0.6362 0.8910 0.6277; 0.6169 0.8896 0.3764; 0.6327 0.8969 0.1209; 0.6915 0.6437 0.8083; 0.5627 0.6661 0.5862; 0.6816 0.6590 0.3271; 0.5700 0.6581 0.0721; 0.6202 0.4063 0.8732; 0.6476 0.3973 0.6384; 0.6206 0.3959 0.3834; 0.6300 0.3953 0.1272; 0.6785 0.1558 0.8259; 0.5675 0.1655 0.5750; 0.6819 0.1565 0.3273; 0.5647 0.1610 0.0681; 0.3661 0.8523 0.8699; 0.3946 0.8512 0.6313; 0.3651 0.8538 0.3776; 0.3834 0.8543 0.1242; 0.4479 0.6147 0.8172; 0.3163 0.5924 0.5680; 0.4326 0.5921 0.3152; 0.3191 0.5912 0.0658; 0.3717 0.3654 0.8765; 0.3866 0.3531 0.6262; 0.3652 0.3577 0.3765; 0.3804 0.3537 0.1261; 0.4340 0.0912 0.8185; 0.3167 0.0835 0.5678; 0.4331 0.0873 0.3179; 0.3148 0.0872 0.0655; 0.1174 0.8960 0.8748; 0.1382 0.8890 0.6239; 0.1147 0.8947 0.3743; 0.1350 0.8894 0.1272; 0.1801 0.6555 0.8230; 0.0622 0.6590 0.5671; 0.1799 0.6594 0.3187; 0.0638 0.6596 0.0690; 0.1091 0.3876 0.8769; 0.1324 0.3939 0.6239; 0.1158 0.3934 0.3753; 0.1333 0.3972 0.1244; 0.1883 0.1644 0.8170; 0.0681 0.1571 0.5727; 0.1852 0.1584 0.3202; 0.0709 0.1608 0.0701"}}, "notes_on_the_results": {"doubts": ["In every method the tetragonal cell has distorted with the cell's own period, and only 58 to 65% of the Hf and Zr that could have eight bonds keep them. That can halve its permittivity."]}, "run_times": ["one phase's search with PET-MAD, and its r²SCAN+rVV10 relaxations in our DFT code, 6 runs (96 atoms): 134 to 1,165 s each on 8 vCPUs (AMD EPYC, Intel Xeon).", "r²SCAN+rVV10 relaxations and responses to fields and strains, for 3 phases, in our DFT code (96 atoms): 4,132 s on 16 vCPUs (AMD EPYC).", "the phases relaxed again in r²SCAN, in our DFT code, with steps from PET-MAD (96 atoms): 692 s on 8 vCPUs (Intel Xeon).", "r²SCAN relaxations and responses to fields and strains, for 2 phases, in our DFT code (96 atoms): 1,455 s on 16 vCPUs (AMD EPYC).", "the phases relaxed again in PBEsol, in our DFT code, with steps from PET-MAD (96 atoms): 222 s on 8 vCPUs (Intel Xeon).", "PBEsol relaxations and responses to fields and strains, for 3 phases, in our DFT code (96 atoms): 1,207 s on 16 vCPUs (AMD EPYC).", "the phases relaxed again in LDA, in our DFT code, with steps from PET-MAD (96 atoms): 281 s on 8 vCPUs (Intel Xeon).", "LDA relaxations and responses to fields and strains, for 3 phases, in our DFT code (96 atoms): 4,413 s on 16 vCPUs (Intel Xeon).", "HSE06 relaxations and responses to fields and strains, for 3 phases, in our DFT code (96 atoms): 463 s on one H100."]}